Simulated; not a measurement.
{"formula": "Y6Pt13Al4", "space_group": "Im-3m", "property": "surface energy and work function", "of": {"face": "(1 1 0)", "terminations": ["2 Y, with 4 Pt at 0.13 Å beneath it as cut", "Y2Pt3Al2, with 2 Y at 2.02 Å beneath it as cut"]}, "method": {"name": "r²SCAN on a slab", "program": "dft", "known_error": "In our r²SCAN tests, work functions were 0.2 eV too low on average and up to 0.7 (37 faces of 16 crystals), and five elements' mean surface energies within 21% of measurement; compounds' are untested."}, "notes": ["The surface stress is rough: in our test on one face of a metal, it went from 0.8 to 1.9 N/m with the mesh and the thickness.", "The cut breaks 15.7 Y–Pt (2.85 to 3.06 Å), 6.3 Pt–Al (2.55 Å) and 6.3 Pt–Pt (2.75 Å) bonds per nm², for the two new faces together.", "The slab's two sides differ, so its energy and stress are their means, and any pair of numbers is in the order of the terminations.", "The slab is bare and stoichiometric. A learned potential (PET-OMat) chose its cut and starting positions, from which r²SCAN relaxed it, with its middle held. A reconstruction may have been missed, and no other thickness was tried.", "The values leave out spin–orbit coupling."], "structure": {"cell": {"a": 9.486}, "sites": [["Y", "12e", 0.3005, 0, 0], ["Pt", "2a", 0, 0, 0], ["Pt", "24h", 0, 0.3204, 0.3204], ["Al", "8c", 0.25, 0.25, 0.25]], "relaxed_in": "r²SCAN", "starting_structure": "a measured one from the Crystallography Open Database", "slab": {"atoms": 46, "thickness_A": 13.4, "surface_cell": {"a": 8.22, "b": 8.22, "gamma": 109.5}}}, "values": {"mean_surface_energy_J_per_m2": 1.67, "work_function_eV": [3.6, 4.2], "mean_tensile_surface_stress_averaged_over_directions_N_per_m": 1.9, "outer_atoms_move_out_from_slab_middle_A": [{"Y": -0.03}, {"Al": 0.08, "Y": -0.07, "Pt": -0.05}]}, "ground_state": {"method": "r²SCAN", "program": "dft", "energy_above_hull_meV_per_atom": 0, "magnetic_order": "none"}, "notes_on_the_results": {"notes": ["Another cut of this face gives 1.73 J/m².", "Another cut of this face gives 1.73 J/m², as the mean of its two sides."]}, "run_times": {"this_property": ["The learned potential PET-OMat, first guess at the structure, which DFT may not use (23 atoms): 12 s on 4 vCPUs (AMD EPYC).", "The learned potential PET-OMat, screening and relaxations of candidate slabs, 4 runs: from 66 s (at most 112 atoms, 1 face) to 2.6 min (at most 112 atoms, 5 faces) on 16 vCPUs, summing to 7.0 min.", "r²SCAN relaxation in a fixed cell, 5 runs (cell with vacuum): from 57 s (46 atoms, 25 k-points, 5 steps) to 2.2 min (69 atoms, 15 k-points, 5 steps) on 16 vCPUs (AMD EPYC), summing to 7.2 min.", "r²SCAN single point, 9 runs: from 46 s (23 atoms, 490 k-points) to 2.5 min (69 atoms, 35 k-points, cell with vacuum) on 16 vCPUs (AMD EPYC), summing to 14 min.", "Together these used 7.5 vCPU-hours.", "These runs were for 5 cuts of its faces together."]}}